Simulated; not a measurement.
{"formula": "MgIn2S4", "space_group": "Imma", "property": "relaxed structure and ground state", "method": {"name": "PBEsol", "program": "VASP 6.6.1", "in_general": "The crystal is relaxed with density functional theory in VASP, a plane-wave PAW code, using PBEsol, a GGA functional, with spin. DFT starts from a learned potential's guess (PET-MAD or PET-OMat) where that lies near the starting structure, and from the starting structure too where the guess goes far. A few collinear magnetic orders are tried wherever a moment survives, and the relaxation keeps the starting symmetry unless such an order lowers it. All this is at 0 K, for perfectly ordered crystals, without zero-point energy, spin–orbit coupling, a Hubbard U or long-range dispersion forces. VASP gives the energies, forces and stresses, and our own optimiser moves the atoms and the cell, with the stress corrected for the finite cutoff.", "caveats": ["The real crystal is a cubic spinel that is mostly inverse, with Mg and In mixed on the octahedral sites. This is an ordered model of the wholly inverse one, in Imma, whose a and b axes lie at 45° to the cube's."]}, "values": {"volume_Å3_per_atom": 21.95, "density_g_per_cm3": 4.13, "formation_energy_eV_per_atom": -0.847, "band_gap_eV": 0.99, "least_direct_gap_eV": 0.99, "magnetic_order": "none"}, "structure": {"cell": {"a": 7.627, "b": 7.545, "c": 10.68}, "sites": [["Mg", "4a", 0, 0, 0], ["In", "4c", 0.25, 0.25, 0.25], ["In", "4e", 0, 0.25, 0.615], ["S", "8h", 0, 0.0122, 0.2413], ["S", "8i", 0.2274, 0.25, 0.0083]], "relaxed_in": "PBEsol", "starting_structure": "a guess, made by putting its elements into the structure of NiFe2O4 from the Materials Project", "before_relaxation": {"space_group": "Imma", "cell": {"a": 7.584, "b": 7.587, "c": 10.657}, "sites": [["Mg", "4a", 0, 0, 0], ["In", "4c", 0.25, 0.25, 0.25], ["In", "4e", 0, 0.25, 0.6225], ["S", "8h", 0, 0.0135, 0.2477], ["S", "8i", 0.2404, 0.25, 0.0084]]}}, "notes_on_the_results": {"notes": ["Relaxed MgIn₂S₄: space group Imma, 14 atoms in the primitive cell, 21.95 Å³ per atom, 4.13 g/cm³", "Neighbours: Mg has 6 S (4 at 2.56 and 2 at 2.58 Å) [MgS₆ octahedron, angles 85 to 95°]. In1 has 6 S (2 at 2.59 and 4 at 2.62 Å) [InS₆ octahedron, angles 85 to 95°]. In2 has 4 S (2 at 2.46 and 2 at 2.50 Å) [InS₄ tetrahedron, angles 104 to 115°]. S1 has 3 In (1 at 2.50 and 2 at 2.62 Å) and 1 Mg at 2.58 Å. S2 has 2 In at 2.46 and 2.59 Å and 2 Mg at 2.56 Å. The shortest Mg–Mg distance is 3.77 Å, Mg–In 3.78 Å and In–In 3.81 Å.", "Formation energy: −0.847 eV per atom, from hcp Mg (space group P6_3/mmc), tetragonal In (space group I4/mmm) and orthorhombic S₈ (space group Fddd).", "Magnetism: no moments survive from a start with parallel spins.", "Band gap (PBEsol): 0.99 eV, direct, at Γ. The valence bands are as high at a point near k = (0.23, 0.28, 0.51), to within 0.01 eV. Here k is in the reciprocal axes of the conventional cell."]}, "run_times": {"this_calculation": ["The learned potential PET-MAD, first guess at the structure, which DFT may not use (14 atoms): 12 s on 4 vCPUs (Intel Xeon).", "VASP, PBEsol single point, 2 runs (14 atoms): 72 s (16 k-points, spin-polarised, light settings) and 4.5 min (72 k-points) on 16 vCPUs (AMD EPYC).", "The learned potential PET-OMat, finite-difference Hessian to precondition DFT's relaxation (14 atoms): 10 s on 4 vCPUs (AMD EPYC).", "VASP, PBEsol relaxation (14 atoms, 3×3×3 k-mesh, 3 steps): 87 s on 16 vCPUs (Intel Xeon).", "VASP, PBEsol single point with band energies (14 atoms, 72 k-points, bands at 140 k-points): 11 min on 16 vCPUs (AMD EPYC).", "Together these used 5.0 vCPU-hours."]}}